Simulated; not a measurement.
{"series": "added HX (5.8 per nm², or 4 for each (1×1) cell of the unreconstructed face), on a rearranged form of hydroxylated β-Ga₂O₃(010), with terminal OH and bridging OH", "what_changes": "the halogen X", "about": "These values are gathered from the members' own records, and the series may have further members that aren't given here. A pair of members is compared in the methods that have both. The methods disagree on it if two put it in opposite orders, each by more than any stated margin, and it's otherwise too close to tell if one is within that margin. Signs are counted likewise. A percentage is null where the mean size is within the margin. Agreement between methods doesn't show that they're right.", "quantities": [{"quantity": "the mean energy of HX(g) → HX(surface, split or whole), in eV", "methods_and_checks": ["r²SCAN+rVV10, on the lowest structures that a search on learned potentials and DFT's relaxations found. A mean or a change counts from the starting surface. RPBE, rev-vdW-DF2 and HSE06 are single points on the r²SCAN+rVV10 structures and lattice, and of those only rev-vdW-DF2 has dispersion. The cell keeps the untreated lattice, so a modified layer can be strained. Energies have no zero-point, thermal or spin–orbit terms, and none is a barrier. These values haven't been checked against measurements. The starting surface is a rearranged form, which a search with nothing added found below the surface as it was first made."], "members": [{"member": "F", "note": "Back bonds broken in the cell: 15 (5 of them to the starting surface's bridging OH, NHₓ or F). Added atoms that lie beneath a neighbour, other than H on N, O or a halogen: 0. Atoms other than H, N, O, S and halogens that lie over 1.2 Å from the starting places that they best match: 7 Ga (up to 1.9 Å). Still whole: 0 of the 8 HF. New bonds among the surface's own atoms: 7 Ga–O. These changes count from the rearranged start. Of the back bonds of the surface as it was first made it breaks fewer (none), so some may only undo that rearrangement. New bonds to the starting surface's terminal groups aren't counted, though those can take part. Formed, and still on the surface: 1 H₂O and 2 H₃O⁺.", "r²SCAN+rVV10": -1.2, "RPBE": -0.74, "rev-vdW-DF2": -1.07, "HSE06": -0.96}, {"member": "Cl", "note": "Back bonds broken in the cell: 17 (3 of them to the starting surface's bridging OH, NHₓ or F). Added atoms that lie beneath a neighbour, other than H on N, O or a halogen: 0. Atoms other than H, N, O, S and halogens that lie over 1.2 Å from the starting places that they best match: 7 Ga (up to 3.0 Å; 2 lifted by over 1.5 Å, and at most 3.0). Still whole: 0 of the 8 HCl. New bonds among the surface's own atoms: 5 Ga–O. These changes count from the rearranged start. Of the back bonds of the surface as it was first made it breaks fewer (6), so some may only undo that rearrangement. New bonds to the starting surface's terminal groups aren't counted, though those can take part. Formed, and still on the surface: 3 H₂O (3 bonded to an atom of the surface).", "r²SCAN+rVV10": -1.13, "RPBE": -0.7, "rev-vdW-DF2": -1.05, "HSE06": -0.94}], "agreement": {"margin": 0.03, "all methods": {"on_each_member's_sign": {"agree": 2, "disagree": 0}, "on_each_pair's_order": {"agree": 0, "disagree": 0, "too_close_to_tell": 1}}, "RPBE against r²SCAN+rVV10": {"on_each_member's_sign": {"agree": 2, "disagree": 0}, "on_each_pair's_order": {"agree": 1, "disagree": 0}, "mean_difference": 0.445, "mean_absolute_difference_as_percent_of_the_mean_size": 38.2, "mean_absolute_difference_in_changes_between_members_as_percent_of_their_mean_size": 42.9}, "rev-vdW-DF2 against r²SCAN+rVV10": {"on_each_member's_sign": {"agree": 2, "disagree": 0}, "on_each_pair's_order": {"agree": 0, "disagree": 0, "too_close_to_tell": 1}, "mean_difference": 0.105, "mean_absolute_difference_as_percent_of_the_mean_size": 9.0, "mean_absolute_difference_in_changes_between_members_as_percent_of_their_mean_size": 71.4}, "HSE06 against r²SCAN+rVV10": {"on_each_member's_sign": {"agree": 2, "disagree": 0}, "on_each_pair's_order": {"agree": 0, "disagree": 0, "too_close_to_tell": 1}, "mean_difference": 0.215, "mean_absolute_difference_as_percent_of_the_mean_size": 18.5, "mean_absolute_difference_in_changes_between_members_as_percent_of_their_mean_size": 71.4}}}, {"quantity": "the rise of the vacuum level over the slab's inside, in eV", "methods_and_checks": ["r²SCAN+rVV10, on the lowest structures that a search on learned potentials and DFT's relaxations found. A mean or a change counts from the starting surface. RPBE, rev-vdW-DF2 and HSE06 are single points on the r²SCAN+rVV10 structures and lattice, and of those only rev-vdW-DF2 has dispersion. The cell keeps the untreated lattice, so a modified layer can be strained. Energies have no zero-point, thermal or spin–orbit terms, and none is a barrier. These values haven't been checked against measurements. The starting surface is a rearranged form, which a search with nothing added found below the surface as it was first made. A rebuilt layer's shift of levels depends on the structure that its search ended in, which all the methods share. In 76 such layers a second search moved it by a mean 22% (0.24 eV) in r²SCAN+rVV10, and by up to 2 eV, with a change of sign. It moved 78 plain overlayers' shifts by a mean 4%, and seven of those by 0.05 to 0.5 eV."], "members": [{"member": "F", "r²SCAN+rVV10": 1.21, "RPBE": 1.18, "rev-vdW-DF2": 1.17, "HSE06": 1.26}, {"member": "Cl", "r²SCAN+rVV10": 0.94, "RPBE": 0.98, "rev-vdW-DF2": 0.88, "HSE06": 0.97}], "agreement": {"margin": 0.03, "all methods": {"on_each_member's_sign": {"agree": 2, "disagree": 0}, "on_each_pair's_order": {"agree": 1, "disagree": 0}}, "RPBE against r²SCAN+rVV10": {"on_each_member's_sign": {"agree": 2, "disagree": 0}, "on_each_pair's_order": {"agree": 1, "disagree": 0}, "mean_difference": 0.005, "mean_absolute_difference_as_percent_of_the_mean_size": 3.3, "mean_absolute_difference_in_changes_between_members_as_percent_of_their_mean_size": 25.9}, "rev-vdW-DF2 against r²SCAN+rVV10": {"on_each_member's_sign": {"agree": 2, "disagree": 0}, "on_each_pair's_order": {"agree": 1, "disagree": 0}, "mean_difference": -0.05, "mean_absolute_difference_as_percent_of_the_mean_size": 4.7, "mean_absolute_difference_in_changes_between_members_as_percent_of_their_mean_size": 7.4}, "HSE06 against r²SCAN+rVV10": {"on_each_member's_sign": {"agree": 2, "disagree": 0}, "on_each_pair's_order": {"agree": 1, "disagree": 0}, "mean_difference": 0.04, "mean_absolute_difference_as_percent_of_the_mean_size": 3.7, "mean_absolute_difference_in_changes_between_members_as_percent_of_their_mean_size": 7.4}}}, {"quantity": "the energy to take off GaX₃(g), in eV", "methods_and_checks": ["r²SCAN+rVV10. Each value is one local removal from the lowest structure that a search found, with ligands from within 5 Å. What stays behind was only relaxed, so a value is an upper bound, and can jump by several eV between members with the atom that was within reach and how well its hole heals. All the methods share those structures, so their agreement doesn't make such a jump a trend in etching. None has been checked against a measurement. RPBE, rev-vdW-DF2 and HSE06 are single points on the r²SCAN+rVV10 structures and lattice, and of those only rev-vdW-DF2 has dispersion. The cell keeps the untreated lattice, so a modified layer can be strained. Energies have no zero-point, thermal or spin–orbit terms, and none is a barrier."], "members": [{"member": "F", "note": "Bonds cut: 4 Ga–O and 1 Ga–F. It had 2 of its 3 ligands, and took 1 from other atoms.", "r²SCAN+rVV10": 5.02, "RPBE": 2.55, "rev-vdW-DF2": 4.2, "HSE06": 3.92}, {"member": "Cl", "note": "Bonds cut: 1 Ga–Cl and 2 Ga–O. It had 2 of its 3 ligands, and took 1 from other atoms.", "r²SCAN+rVV10": 2.45, "RPBE": 1.0, "rev-vdW-DF2": 2.16, "HSE06": 1.67}], "agreement": {"margin": 0.03, "all methods": {"on_each_member's_sign": {"agree": 2, "disagree": 0}, "on_each_pair's_order": {"agree": 1, "disagree": 0}}, "RPBE against r²SCAN+rVV10": {"on_each_member's_sign": {"agree": 2, "disagree": 0}, "on_each_pair's_order": {"agree": 1, "disagree": 0}, "mean_difference": -1.96, "mean_absolute_difference_as_percent_of_the_mean_size": 52.5, "mean_absolute_difference_in_changes_between_members_as_percent_of_their_mean_size": 39.7}, "rev-vdW-DF2 against r²SCAN+rVV10": {"on_each_member's_sign": {"agree": 2, "disagree": 0}, "on_each_pair's_order": {"agree": 1, "disagree": 0}, "mean_difference": -0.555, "mean_absolute_difference_as_percent_of_the_mean_size": 14.9, "mean_absolute_difference_in_changes_between_members_as_percent_of_their_mean_size": 20.6}, "HSE06 against r²SCAN+rVV10": {"on_each_member's_sign": {"agree": 2, "disagree": 0}, "on_each_pair's_order": {"agree": 1, "disagree": 0}, "mean_difference": -0.94, "mean_absolute_difference_as_percent_of_the_mean_size": 25.2, "mean_absolute_difference_in_changes_between_members_as_percent_of_their_mean_size": 12.5}}}, {"quantity": "the energy to take off H₂O(g), in eV", "methods_and_checks": ["r²SCAN+rVV10. Each value is one local removal from the lowest structure that a search found, with ligands from within 5 Å. What stays behind was only relaxed, so a value is an upper bound, and can jump by several eV between members with the atom that was within reach and how well its hole heals. All the methods share those structures, so their agreement doesn't make such a jump a trend in etching. None has been checked against a measurement. RPBE, rev-vdW-DF2 and HSE06 are single points on the r²SCAN+rVV10 structures and lattice, and of those only rev-vdW-DF2 has dispersion. The cell keeps the untreated lattice, so a modified layer can be strained. Energies have no zero-point, thermal or spin–orbit terms, and none is a barrier."], "members": [{"member": "F", "note": "Bonds cut: none. It had 2 of its 2 ligands already.", "r²SCAN+rVV10": 0.99, "RPBE": 0.52, "rev-vdW-DF2": 0.89, "HSE06": 0.76}, {"member": "Cl", "note": "Bonds cut: 1 Ga–O. It had 2 of its 2 ligands already.", "r²SCAN+rVV10": 1.03, "RPBE": 0.04, "rev-vdW-DF2": 0.77, "HSE06": 0.59}], "agreement": {"margin": 0.03, "all methods": {"on_each_member's_sign": {"agree": 2, "disagree": 0}, "on_each_pair's_order": {"agree": 0, "disagree": 1}}, "RPBE against r²SCAN+rVV10": {"on_each_member's_sign": {"agree": 2, "disagree": 0}, "on_each_pair's_order": {"agree": 0, "disagree": 1}, "mean_difference": -0.73, "mean_absolute_difference_as_percent_of_the_mean_size": 72.3, "mean_absolute_difference_in_changes_between_members_as_percent_of_their_mean_size": 1300.0}, "rev-vdW-DF2 against r²SCAN+rVV10": {"on_each_member's_sign": {"agree": 2, "disagree": 0}, "on_each_pair's_order": {"agree": 0, "disagree": 1}, "mean_difference": -0.18, "mean_absolute_difference_as_percent_of_the_mean_size": 17.8, "mean_absolute_difference_in_changes_between_members_as_percent_of_their_mean_size": 400.0}, "HSE06 against r²SCAN+rVV10": {"on_each_member's_sign": {"agree": 2, "disagree": 0}, "on_each_pair's_order": {"agree": 0, "disagree": 1}, "mean_difference": -0.335, "mean_absolute_difference_as_percent_of_the_mean_size": 33.2, "mean_absolute_difference_in_changes_between_members_as_percent_of_their_mean_size": 525.0}}}]}